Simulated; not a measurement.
{"formula": "CrRh3", "space_group": "Pm-3m", "property": "plasma frequency and Fermi velocity", "method": {"name": "r²SCAN", "program": "The DFT code and BoltzTraP2 26.3.1", "known_error": "In our tests on 28 metals, its plasma frequencies missed the measured ones by 13% in the median and were mostly too high, most of all in the magnets Fe and FeSn, at 1.7 and 2.6 times the measured."}, "notes": ["BoltzTraP2 interpolated the bands from 72 irreducible k-points. The sums over the Fermi surface are at 300 K, without spin–orbit coupling. The plasma frequency is Drude's, unscreened. All electrons are taken to have one mean free path λ, which isn't calculated. Correlations that make electrons heavier are left out.", "These are the figures of the magnetic order that is given, and can change much with that order.", "The remaining notes are on the crystal's structure and ground state.", "r²SCAN can give a metal moments that are too large, or that the real one lacks, and can choose the wrong order."], "values": {"plasma_frequency_eV": 6.54, "rms_fermi_velocity_1e5_m_per_s": 4.79, "resistivity_times_mean_free_path_1e-16_ohm_m2": 6.1}, "structure": {"cell": {"a": 3.784}, "sites": [["Cr", "1a", 0, 0, 0], ["Rh", "3c", 0, 0.5, 0.5]], "relaxed_in": "r²SCAN", "starting_structure": "a calculated one from the Materials Project"}, "ground_state": {"method": "r²SCAN", "program": "dft", "energy_above_hull_meV_per_atom": 0, "magnetic_order": "antiferromagnetic"}, "notes_on_the_results": {"notes": ["The remaining notes are on the crystal's structure and ground state.", "An estimate puts this formula's other structure higher. It rests on a stored DFT result in the DFT code's r²SCAN."]}, "run_times": {"this_property": ["r²SCAN single point with band energies, 2 runs (8 atoms, 9×9×9 k-mesh, spin-polarised): 9 s (bands at 35 k-points) and 11 s (bands at 72 k-points) on 4 vCPUs (AMD EPYC).", "r²SCAN single point with band energies (8 atoms, 9×9×9 k-mesh, bands at 320 k-points, spin-polarised): 21 s on 16 vCPUs (Intel Xeon).", "BoltzTraP2, band interpolation and Boltzmann transport, 2 runs (8 atoms, 26 bands): 19 s (72 irreducible k-points) and 25 s (35 irreducible k-points) on 4 vCPUs (AMD EPYC).", "Together these used 9.9 vCPU-minutes."]}}